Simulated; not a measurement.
{"formula": "MoAl5", "space_group": "P6_322", "property": "Raman spectrum", "method": {"name": "harmonic modes at Γ, from force constants by perturbation theory in r²SCAN", "program": "The DFT code, with our own scripts for the modes and their symmetries", "known_error": "In our tests on 8 metals, half of 23 measured Raman lines were met within 2.1%, but three were 13 to 15% off."}, "notes": ["The lines' areas aren't calculated.", "The k-points can move a metal's low modes far: in our tests a denser mesh raised one by half in one metal, and made a large imaginary one real in another."], "caution": "Some of these results are doubtful; see the notes after them.", "values": {"lines_allowed_by_symmetry": 12, "strongest_line_cm-1": null, "strongest_line_percent_of_area": null, "strongest_line_efficiency_1e-9_per_cm_per_sr": null, "total_efficiency_1e-9_per_cm_per_sr": null, "lines": [{"frequency_cm-1": 153, "symmetry": "E2", "kinetic_energy_and_motion": "Mo 63%, Al 37%"}, {"frequency_cm-1": 231, "symmetry": "E1", "kinetic_energy_and_motion": "Al 96%"}, {"frequency_cm-1": 252, "symmetry": "E2", "kinetic_energy_and_motion": "Al 95%"}, {"frequency_cm-1": 266, "symmetry": "E1", "kinetic_energy_and_motion": "Al 96%"}, {"frequency_cm-1": 309, "symmetry": "A1", "kinetic_energy_and_motion": "Al 100%"}, {"frequency_cm-1": 332, "symmetry": "E1", "kinetic_energy_and_motion": "Al 95%"}, {"frequency_cm-1": 340, "symmetry": "E2", "kinetic_energy_and_motion": "Al 99%"}, {"frequency_cm-1": 361, "symmetry": "E2", "kinetic_energy_and_motion": "Al 100%"}, {"frequency_cm-1": 365, "symmetry": "E1", "kinetic_energy_and_motion": "Al 100%"}], "other_lines_cm-1": [157, 179, 225], "optical_modes_by_where_symmetry_allows_them": {"Raman": "A1 + 6E2", "infrared": "4A2", "Raman and infrared": "5E1", "neither Raman nor infrared": "4B1 + 2B2"}}, "structure": {"cell": {"a": 4.873, "c": 8.83}, "sites": [["Mo", "2c", "1/3", "2/3", 0.25], ["Al", "2b", 0, 0, 0.25], ["Al", "2d", "1/3", "2/3", 0.75], ["Al", "6g", 0.6629, 0, 0]], "relaxed_in": "r²SCAN", "starting_structure": "a measured one from the Crystallography Open Database"}, "ground_state": {"method": "r²SCAN", "program": "dft", "energy_above_hull_meV_per_atom": 0, "magnetic_order": "none"}, "notes_on_the_results": {"notes": ["Of the 12 lines, 9 are described in full.", "In r²SCAN the crystal has no gap, so any laser would be in resonance.", "A separate calculation of its harmonic spectrum, by frozen waves, found no imaginary mode at its own wavevectors."]}, "run_times": {"this_property": ["r²SCAN DFPT Γ-point phonons with their ground state (12 atoms, 600 k-points): 3.9 min on 16 vCPUs (AMD EPYC)."]}}